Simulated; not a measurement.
{"formula": "BaSnBi", "space_group": "Immm", "property": "plasma frequency and Fermi velocity", "method": {"name": "r²SCAN+rVV10", "program": "The DFT code and BoltzTraP2 26.3.1", "known_error": "In our tests on 28 metals, its plasma frequencies missed the measured ones by 13% in the median and were mostly too high, most of all in the magnets Fe and FeSn, at 1.7 and 2.6 times the measured."}, "notes": ["BoltzTraP2 interpolated the bands from 1220 irreducible k-points. The sums over the Fermi surface are at 300 K, without spin–orbit coupling. The plasma frequency is Drude's, unscreened. All electrons are taken to have one mean free path λ, which isn't calculated. Correlations that make electrons heavier are left out."], "values": {"plasma_frequency_eV": 3.27, "rms_fermi_velocity_1e5_m_per_s": 6.19, "resistivity_times_mean_free_path_1e-16_ohm_m2": 30.4, "lowest_plasma_frequency_eV": 2.97, "highest_plasma_frequency_eV": 3.46, "resistivity_times_mean_free_path_along_best_axis_1e-16_ohm_m2": 27.8, "resistivity_times_mean_free_path_along_worst_axis_1e-16_ohm_m2": 36.0}, "structure": {"cell": {"a": 5.26, "b": 9.016, "c": 9.546}, "sites": [["Ba", "4i", 0, 0, 0.2461], ["Sn", "4g", 0, 0.3415, 0], ["Bi", "4h", 0, 0.3249, 0.5]], "relaxed_in": "r²SCAN+rVV10", "starting_structure": "a calculated one from the Alexandria database"}, "ground_state": {"method": "r²SCAN+rVV10", "program": "dft", "energy_above_hull_meV_per_atom": 83, "magnetic_order": "none"}, "notes_on_the_results": {"notes": ["The plasma frequency is 3.46 eV along b, 3.37 along a and 2.97 along c, with a root mean square of 3.27. On their own k-mesh, these sums have 0.40 states per eV and atom at the Fermi level.", "The resistivity times λ is 27.8 × 10⁻¹⁶ Ω m² along a, 28.7 along b and 36.0 along c, with a harmonic mean of 30.4."]}, "run_times": {"this_property": ["r²SCAN+rVV10 single point with band energies, 7 runs (6 atoms, 256 k-points): from 7 s (bands at 72 k-points) to 24 s (bands at 320 k-points) on 16 vCPUs, summing to 1.7 min.", "BoltzTraP2, band interpolation and Boltzmann transport, 4 runs (6 atoms): from 4 s (4 bands, 72 irreducible k-points) to 8 s (5 bands, 1,220 irreducible k-points) on 4 vCPUs (Intel Xeon), summing to 20 s.", "Together these used 28 vCPU-minutes."]}}